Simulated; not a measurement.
{"formula": "Rb2Nd2PaSe6", "space_group": "C2/m", "property": "effective masses", "method": {"name": "r²SCAN+rVV10 without spin–orbit coupling or phonons, as the bare bands' conductivity masses, averaged over each edge's carriers at 300 K", "program": "Our DFT code and BoltzTraP2 26.3.1", "known_error": "We have no test on magnets or on bands as narrow as its holes', whose masses depend strongly on the functional, and whose real carriers often hop as small polarons."}, "notes": ["A carrier's mass is the harmonic mean over directions.", "The distance to the next band is the least at one k-point, among the states within 0.1 eV of the edge.", "A density-of-states mass is that of one band with both spins which would hold as many carriers.", "Real 4f levels, which are left out, can lie within the gap, and then take the place of a band edge.", "The moments are held in their order, which a real crystal may have lost at 300 K. Another order, even of nearly the same energy, can halve or double a heavy mass.", "Values are capped at 50 mₑ. A heavier mass is only rough, and the interpolation's noise can make it far too light.", "In reality an actinide's 5f bands are much changed by spin–orbit coupling and by correlation, which are left out, so the figures for any edge that is made of them are only a rough guide.", "Coordinates of k are in the reciprocal axes of the conventional cell.", "The remaining notes are on the crystal's structure and ground state.", "Few compounds of Pa have been made, so a missing competing phase is likelier than usual.", "Nd is calculated as trivalent, with its 4f electrons held in the core, so their moment and levels are left out. Its PAW file is pslibrary's, regenerated with an added f projector that was set by agreement with VASP.", "A partly filled 5f shell has several states in r²SCAN, and a calculation can end in one that is up to 0.1 eV per atom above the lowest, with another gap and another ranking of the magnetic orders.", "r²SCAN puts the filled 5f levels of protactinium too high and the empty ones too low, so the real gap may be much wider than r²SCAN's.", "With spin–orbit coupling a gap in r²SCAN+rVV10 is usually too narrow, so it needn't be nearer the real one than the gap without.", "The ground state's values with spin–orbit coupling are our DFT code's without it, plus the changes that VASP finds in r²SCAN, since our DFT code can't add it with our PAW files that hold 4f electrons in the core.", "r²SCAN+rVV10 can choose the wrong magnetic order, or give one to a crystal that really has none."], "caution": "Some of these results are doubtful; see the notes after them.", "values": {"electron_mass_mₑ": 1.6, "electron_masses_by_direction_mₑ": {"at 8° from the normal to the bc plane": 1.3, "along b": 1.5, "at 8° from c": 2.0}, "electron_density_of_states_mass_mₑ": 1.3, "effective_density_of_conduction_states_at_300_K_per_cm3": 3.9e+19, "conduction_bottom_at": "zone-boundary point k = (0, 1, 0)", "distance_to_the_next_conduction_band_of_its_spin_eV": 0.01, "distance_to_the_conduction_bottom_of_the_other_spin_eV": 0.08, "hole_mass_mₑ": "over 50", "hole_masses_by_direction_mₑ": {"along a": 39, "along b": "over 50", "normal to the ab plane": "over 50"}, "hole_density_of_states_mass_mₑ": 12, "effective_density_of_valence_states_at_300_K_per_cm3": 1e+21, "valence_top_at": "Γ", "distance_to_the_next_valence_band_of_its_spin_eV": 1.78, "distance_to_the_valence_top_of_the_other_spin_eV": 1.78}, "structure": {"cell": {"a": 7.408, "b": 12.778, "c": 8.409, "beta": 107.37}, "sites": [["Rb", "4g", 0, 0.1695, 0], ["Nd", "4h", 0, 0.3338, 0.5], ["Pa", "2c", 0, 0, 0.5], ["Se", "4i", 0.2554, 0, 0.3019], ["Se", "8j", 0.2291, 0.1621, 0.6985]], "relaxed_in": "r²SCAN+rVV10", "starting_structure": "a calculated one from the Alexandria database"}, "ground_state": {"method": "r²SCAN+rVV10", "program": "our DFT code", "energy_above_hull_meV_per_atom": 14, "magnetic_order_without_4f_moments": "ferromagnetic", "kind_of_order_is_decided_in_this_method": false}, "notes_on_the_results": {"notes": ["Holes, whose edge lies at Γ: 39.1 mₑ along a, 59 along b and 560 normal to the ab plane, with a harmonic mean of 68. Their density-of-states mass, that of one band with both spins which would hold as many carriers as all their valleys do, is 11.6 mₑ. At the edge's own wavevector, the next band of its spin lies 1.86 eV lower. Among the states within 0.1 eV of the edge, that vertical distance falls to about 1.78 eV. The other spin's edge lies about 1.78 eV lower.", "HSE06 puts the valence top at zone-boundary point k = (0, 1, 0), so the holes' masses may differ from these.", "The gap of these bands, 0.70 eV, is well under HSE06's, 2.04, so their edges may be other states than the real ones, or have other shapes.", "The remaining notes are on the crystal's structure and ground state.", "The ground state's moments on protactinium are the spins alone, without the orbital moments that spin–orbit coupling brings. The real moments on protactinium, and their order, may be quite different, or they may vanish.", "The magnetic order is undecided, since the lowest states are too close to rank with confidence.", "The ground state's band edges weren't searched for again with spin–orbit coupling, so its gap with that may be too wide."]}, "run_times": {"this_property": ["Our DFT code, r²SCAN+rVV10 single point with band energies, 5 runs (11 atoms, 100 k-points, spin-polarised): from 41 s (bands at 55 k-points) to 70 s (bands at 320 k-points) on 16 vCPUs, summing to 4.9 min.", "BoltzTraP2, band interpolation and Boltzmann transport (11 atoms, 9 bands, 564 irreducible k-points): 8 s on 4 vCPUs (Intel Xeon).", "Together these used 79 vCPU-minutes."]}}